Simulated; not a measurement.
{"formula": "Zn5In", "space_group": "C2/m", "property": "electric field gradients and quadrupole couplings", "method": {"name": "r²SCAN", "program": "dft", "known_error": "In our tests on 74 crystals, 83 quadrupole couplings of various elements lay typically 10% from the measured ones, and within 25% four times in five, though small ones can be far off."}, "notes": ["The gradients are for atoms at rest. Vzz is the tensor's principal value of largest size. A coupling is the size of eQVzz/h, for the isotope's tabulated quadrupole moment Q (Stone, IAEA, INDC(NDS)-0833, 2021). A site's number counts its element's sites in the structure's order.", "Spin–orbit coupling is left out, which can move the gradients at and beside In. In our tests it moved some heavy elements' by next to nothing, and Bi's in Bi₂Se₃ by over half."], "caution": "Some of these results are doubtful; see the notes after them.", "values": {"sites": {"Zn1": {"Vzz_1e21_V_per_m2": 8.01, "asymmetry": 0.29, "isotope": "67Zn", "quadrupole_coupling_size_MHz": 23.6, "highest_NQR_line_MHz": 6.97}, "Zn2": {"Vzz_1e21_V_per_m2": 3.1, "asymmetry": 0.5, "isotope": "67Zn", "quadrupole_coupling_size_MHz": 9.15, "highest_NQR_line_MHz": 2.62}, "Zn3": {"Vzz_1e21_V_per_m2": 4.82, "asymmetry": 0.27, "isotope": "67Zn", "quadrupole_coupling_size_MHz": 14.2, "highest_NQR_line_MHz": 4.2}, "In": {"Vzz_1e21_V_per_m2": 19.8, "asymmetry": 0.15, "Vzz_axis": "at 90° to its shortest bond (to In)", "isotope": "115In", "quadrupole_coupling_size_MHz": 370, "highest_NQR_line_MHz": 61.5}}}, "structure": {"cell": {"a": 12.162, "b": 2.72, "c": 6.225, "beta": 89.01}, "sites": [["Zn", "2a", 0, 0, 0], ["Zn", "4i", 0.3053, 0, 0.647], ["Zn", "4i", 0.3287, 0, 0.1053], ["In", "2c", 0, 0, 0.5]], "relaxed_in": "r²SCAN", "starting_structure": "a calculated one from the Alexandria database"}, "ground_state": {"method": "r²SCAN", "program": "dft", "energy_above_hull_meV_per_atom": 86, "magnetic_order": "none"}, "notes_on_the_results": {"notes": ["By Löwdin's projections, In's p orbital along the axis of Vzz holds 0.88 electrons, and the two across it 0.99 each on average. These counts move charge from anions to cations, so they compare only between sites with like neighbours, and to about 0.03 electron. In our tests an imbalance of under 0.2 electron followed the gradient poorly.", "At Zn1, Zn2 and Zn3, a coarser mesh of k-points may change the gradient by up to a quarter, or by 0.04 × 10²¹ V/m² where it is small.", "The remaining notes are on the crystal's structure and ground state.", "The crystal's relaxation moved far from the starting structure."]}, "run_times": {"this_property": ["r²SCAN single point with electric field gradients, 2 runs (6 atoms): 13 s (1,800 k-points) and 24 s (3,920 k-points) on 16 vCPUs (AMD EPYC).", "r²SCAN single point (6 atoms, 864 k-points): 32 s on 4 vCPUs (AMD EPYC).", "Together these used 12 vCPU-minutes."]}}